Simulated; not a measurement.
{"property": "adsorption energy", "adsorbate": "HCHO", "adsorbate_name": "formaldehyde", "adsorbate_formula": "CH2O", "surface": "bare Ru(0001)", "series": ["Adsorption of aldehydes and ketones on bare Ru(0001), changing the groups on the carbonyl", "Adsorption of HCHO on the close-packed faces of bare metals, changing the metal", "Adsorption of HCHO on the metals, nitrides and oxides that meet in selective deposition, changing the surface", "Adsorption of HCHO on Ru(0001), changing how the surface is ended"], "definition": "The energy of the slab with one adsorbate, less those of the relaxed clean slab and the free adsorbate, so that a negative one means binding. It has no zero-point, thermal or spin–orbit term.", "method": "Plane-wave PAW DFT, with a dipole correction and Gaussian smearing of 0.2 eV, extrapolated to none. r²SCAN+rVV10 relaxed the slabs at a cutoff of 570 eV with a shifted 2×2 mesh, and their energies are single points with a shifted 3×3 mesh. rev-vdW-DF2, vdW-DF2 and RPBE each relaxed the lowest structure and its references again, with no search of its own (so a looser form may be lower in it) and with the slab scaled to its own lattice, at 510 eV (570 for vdW-DF2). The free adsorbate is in a box, at Γ with 0.01 eV of smearing. The DFT code's cutoffs are the middle of a smooth edge, and its single points have its search for lower electronic states. The slab's runs have no spin.", "slab": "The slab was cut from the bulk crystal, with 4 atomic layers. The lowest 2 are held at the bulk's places. Its cell has 64 Ru, and one adsorbate on one side, which is 0.99 per nm².", "search": "The learned potential PET-MAD with D3 and another learned potential proposed poses from 208 starts and 48 further moves. DFT took a few steps in 10 trials, and went on to relax 4. The search was for the whole molecule, and didn't look for its reactions, whose products may lie much lower. Starts were put in contact, so a barrier may lie between the gas and a structure here.", "known_errors": "Against 16 measured energies of NH₃ and small organic molecules on Cu, Ag, Au and Pt, r²SCAN+rVV10 failed our check. It missed them by 0.22 eV on average (31% of their mean), always binding too strongly, and changes between like cases by 0.22 eV (42%). The other methods' errors in the energies were 11% in rev-vdW-DF2, 34% in vdW-DF2 and 55% in RPBE (4 cases). Against the RPA on its own structures, on Cu, Ru, Mo and TiN, r²SCAN+rVV10 bound molecules more strongly by 0.42 eV on average (44%, in 38 cases), and atoms and radicals by 0.45 eV (12%, in 17). rev-vdW-DF2 did so by 21% and 13%. In 70 random cases, two searches that were at least as thorough as this one differed by over 0.05 eV in five (by up to 1.2 eV, or about 50%), and in a sixth only one of them found a minimum with the molecule whole. So a lower structure is missed in a few per cent or more. In 25 cases, 1.3 to 2 times the area moved the energy by 0.02 eV on average (1%), and 0.19 at most. On ten metallic faces two more held layers moved CO's and O's energies by 0.06 eV on average (2%), and by 0.13 at most.", "adsorption_energy_eV": {"r²SCAN+rVV10": -1.59, "rev-vdW-DF2": -1.39, "vdW-DF2": -0.81, "RPBE": -0.63}, "agreement": "The 4 functionals agree on the sign. They span 0.96 eV, or 60% of r²SCAN+rVV10's value.", "log10_of_the_desorption_rate_per_s": {"about": "Only an estimate, which takes the binding energy for the barrier. Its prefactor of 1e15 per second is assumed, and could be off by two or three powers of ten. Each 0.1 eV of error in the energy is about another, and r²SCAN+rVV10 mostly binds too strongly, so the true rate is probably higher, and may lie outside the range. A reaction may come first.", "150 °C": {"r²SCAN+rVV10": -4, "range_over_the_functionals": [-4, 7]}, "300 °C": {"r²SCAN+rVV10": 1, "range_over_the_functionals": [1, 9]}}, "in_r²SCAN+rVV10": {"geometry": {"about": "A bond here is a distance within 0.4 Å of the sum of two covalent radii, or 0.3 Å with H.", "binding": "Its C is bonded to 1 Ru of the surface; its O is bonded to 2 Ru of the surface.", "bonds_to_the_surface": {"adsorbate C (which had bonds to 2 H and 1 O) to surface Ru": {"ang": [2.12], "bond_index_ICOBI": [0.62]}, "adsorbate O (which had bonds to 1 C) to surface Ru": {"ang": [2.12, 2.12], "bond_index_ICOBI": [0.35, 0.35]}}, "height_of_its_lowest_O_over_the_outermost_Ru_ang": 1.69, "its_most_changed_bonds_free_and_adsorbed_ang": {"C–O": [[1.198, 1.405]], "C–H": [[1.109, 1.096], [1.109, 1.096]]}, "angles_free_and_adsorbed_deg": {"at its bonded C": [[116.0, 122.0, 122.0], [110.8, 110.9, 111.5]]}, "largest_move_in_the_slab_but_for_H_ang": {"Ru": 0.07}, "shortest_distance_to_its_periodic_images_ang": 8.94}, "parts_of_the_energy_eV": {"straining_the_slab": 0.11, "straining_the_adsorbate": 1.94, "joining_the_two_in_those_shapes": -3.64}, "rVV10's_term_within_the_whole_eV": -0.26, "bader_charges_e": {"net_on_the_adsorbate's_atoms": -0.63, "at_its_closest_bonds_before_and_after": {"adsorbate C (which had bonds to 2 H and 1 O)": [1.1, 0.34], "adsorbate O (which had bonds to 1 C)": [-1.14, -1.02], "surface Ru": [-0.06, 0.08]}}, "dipole_of_the_free_adsorbate_debye": 2.3, "work_function_clean_and_covered_eV": [5.15, 4.98], "d_band_centre_of_the_clean_site_from_the_fermi_level_eV": {"Ru": -1.59}, "vibrations": {"about": "Harmonic and unscaled. The slab is fixed but for atoms bonded to the adsorbate (unless 6.5 or more times as heavy as their partner), so some modes are partly the slab's. The zero-point change is with all of it fixed. The adsorbed list has only modes with over 12% of their kinetic energy on the adsorbate. Modes against the surface are rough, and those under 100 cm⁻¹ aren't listed.", "free_per_cm": [2906, 2856, 1813, 1530, 1265, 1194], "adsorbed_per_cm": [3039, 2962, 1442, 1167, 1120, 892, 602, 473, 420, 269, 223, 203, 149, 118], "change_of_zero_point_energy_on_adsorption_eV": 0.07}, "other_relaxed_structures": [{"binding": "Its C is bonded to 2 Ru of the surface; its O is bonded to 2 Ru of the surface; 1 of its H is bonded to 1 Ru of the surface.", "closest_bonds": ["adsorbate C (which had bonds to 2 H and 1 O) to surface Ru, 2.18 Å", "adsorbate C (which had bonds to 2 H and 1 O) to surface Ru, 2.20 Å"], "energy_from_the_same_zero_eV": -1.59}, {"binding": "Its O is bonded to 1 Ru of the surface; its C is bonded to 3 Ru of the surface; 2 of its H are each bonded to 1 Ru of the surface.", "closest_bonds": ["adsorbate O (which had bonds to 1 C) to surface Ru, 2.05 Å", "adsorbate C (which had bonds to 2 H and 1 O) to surface Ru, 2.26 Å"], "energy_from_the_same_zero_eV": -1.51}], "structure": {"about": "In Å, from the slab's nearest atom, with z along the outward normal.", "cell_ang": [[10.788, 0.0, 0.0], [-5.394, 9.343, 0.0], [0.0, 0.0, 23.0]], "adsorbate": ["C -1.32 1.52 1.94", "O -1.32 0.15 1.65", "H -0.42 1.80 2.49", "H -2.23 1.81 2.49"], "nearest_atoms_of_the_slab": ["Ru 0.00 0.00 0.00", "Ru -1.32 2.40 0.01", "Ru -2.65 0.00 0.00", "Ru -1.33 -2.36 -0.06", "Ru -4.05 2.38 -0.05", "Ru 1.40 2.38 -0.05", "Ru -1.32 0.81 -2.11", "Ru -2.67 4.70 -0.05", "Ru 0.02 4.70 -0.05", "Ru 1.38 -2.32 -0.04"]}}, "as_the_other_functionals_relaxed_it": {"rev-vdW-DF2": {"lattice_longer_by_percent": 0.5, "bond_from_its_C_to_Ru_ang": 2.13}, "vdW-DF2": {"lattice_longer_by_percent": 3.6, "bond_from_its_C_to_Ru_ang": 2.19}, "RPBE": {"lattice_longer_by_percent": 1.4, "bond_from_its_C_to_Ru_ang": 2.15}}, "orbital_levels_from_the_vacuum_eV": {"about": "An empty level within 1.2 eV of the vacuum is left out.", "r²SCAN+rVV10": {"free_adsorbate": {"highest_filled": -6.51, "lowest_empty": -2.29}}}, "runs_below": "They are those on the slab with its adsorbate, and any that ran out of memory. The references' had like inputs, and are left out with their warnings. The first steps were stopped after six on purpose, which the DFT code can call a failure.", "run_times": ["relaxations with a learned potential, and not DFT (68 atoms): 16 s on one shared H100.", "search for poses with the learned potential PET-MAD-S 1.6.0 and D3 (68 atoms): 543 s on 16 vCPUs (Intel Xeon).", "r²SCAN+rVV10 first steps from several poses in the DFT code, 3 runs (68 atoms): 282 to 541 s each on 8 vCPUs (AMD EPYC).", "r²SCAN+rVV10 relaxation, 2 runs (68 atoms): 110 to 192 s each on 8 vCPUs (AMD EPYC).", "r²SCAN+rVV10 forces at displaced structures, for vibrations, in the DFT code, 2 runs (68 atoms): 1,543 to 2,585 s each on 8 vCPUs (AMD EPYC, Intel Xeon).", "r²SCAN+rVV10 single point, 4 runs (68 atoms): 325 to 583 s each on 8 vCPUs (AMD EPYC, Intel Xeon).", "rev-vdW-DF2 relaxation (68 atoms): 101 s on 8 vCPUs (AMD EPYC).", "rev-vdW-DF2 single point (68 atoms): 73 s on 8 vCPUs (AMD EPYC).", "vdW-DF2 relaxation (68 atoms): 131 s on 8 vCPUs (AMD EPYC).", "vdW-DF2 single point (68 atoms): 98 s on 8 vCPUs (AMD EPYC).", "RPBE relaxation (68 atoms): 67 s on 8 vCPUs (AMD EPYC).", "RPBE single point (68 atoms): 71 s on 8 vCPUs (AMD EPYC)."]}